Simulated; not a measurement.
{"formula": "Pd3Zn", "space_group": "I4/mmm", "property": "plasma frequency and Fermi velocity", "method": {"name": "r²SCAN", "program": "The DFT code and BoltzTraP2 26.3.1", "known_error": "In our tests on 28 metals, its plasma frequencies missed the measured ones by 13% in the median and were mostly too high, most of all in the magnets Fe and FeSn, at 1.7 and 2.6 times the measured."}, "notes": ["BoltzTraP2 interpolated the bands from 5517 irreducible k-points. The sums over the Fermi surface are at 300 K, without spin–orbit coupling. The plasma frequency is Drude's, unscreened. All electrons are taken to have one mean free path λ, which isn't calculated. Correlations that make electrons heavier are left out."], "structure": {"cell": {"a": 3.9, "c": 7.643}, "sites": [["Pd", "2a", 0, 0, 0], ["Pd", "4d", 0, 0.5, 0.25], ["Zn", "2b", 0, 0, 0.5]], "relaxed_in": "r²SCAN", "starting_structure": "a calculated one from the Materials Project"}, "values": {"plasma_frequency_eV": 4.23, "rms_fermi_velocity_1e5_m_per_s": 4.27, "resistivity_times_mean_free_path_1e-16_ohm_m2": 13.8, "lowest_plasma_frequency_eV": 3.78, "highest_plasma_frequency_eV": 4.44, "resistivity_times_mean_free_path_along_best_axis_1e-16_ohm_m2": 11.9, "resistivity_times_mean_free_path_along_worst_axis_1e-16_ohm_m2": 20.1}, "ground_state": {"method": "r²SCAN", "program": "dft", "energy_above_hull_meV_per_atom": 24, "magnetic_order": "none"}, "notes_on_the_results": {"notes": ["The plasma frequency is 4.44 eV in the ab plane and 3.78 along c, with a root mean square of 4.23. On their own k-mesh, these sums have 0.55 states per eV and atom at the Fermi level.", "The resistivity times λ is 11.9 × 10⁻¹⁶ Ω m² in the ab plane and 20.1 along c, with a harmonic mean of 13.8."]}, "run_times": {"this_property": ["r²SCAN single point with band energies, 7 runs (4 atoms, 800 k-points): from 7 s (bands at 114 k-points) to 17 s (bands at 320 k-points) on 4 vCPUs (AMD EPYC), summing to 83 s.", "r²SCAN single point with band energies, 4 runs (4 atoms, 800 k-points): from 10 s to 12 s (both of those: bands at 1,839 k-points) on 16 vCPUs (AMD EPYC), summing to 46 s.", "BoltzTraP2, band interpolation and Boltzmann transport, 4 runs (4 atoms, 5 bands): from 10 s (114 irreducible k-points) to 35 s (2,041 irreducible k-points) on 4 vCPUs (AMD EPYC), summing to 70 s.", "BoltzTraP2, band interpolation and Boltzmann transport (4 atoms, 5 bands, 5,517 irreducible k-points): 2.8 min on 32 vCPUs (AMD EPYC).", "Together these used 1.9 vCPU-hours."]}}